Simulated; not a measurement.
{"formula": "Tl2TcBr6", "space_group": "Fm-3m", "property": "effective masses", "method": {"name": "r²SCAN+rVV10 without spin–orbit coupling or phonons, as the bare bands' conductivity masses, averaged over each edge's carriers at 300 K", "program": "The DFT code and BoltzTraP2 26.3.1", "known_error": "We have no test on magnets, whose masses depend strongly on the functional."}, "notes": ["The distance to the next band is the least at one k-point, among the states within 0.1 eV of the edge.", "The masses are averaged over magnetic domains.", "Spin–orbit coupling on its heavy atoms can change the masses markedly.", "Spin–orbit coupling splits a degenerate valence top, and in our tests on nine cubic crystals made the holes' density-of-states mass 1.8 times lighter.", "The moments are held in their order, which a real crystal may have lost at 300 K. Another order, even of nearly the same energy, can halve or double a heavy mass.", "The remaining notes are on the crystal's structure and ground state.", "Without a U, the gap in r²SCAN+rVV10 of a compound with moments on an open d shell can be several times too narrow.", "r²SCAN+rVV10 can choose the wrong magnetic order, or give one to a crystal that really has none."], "caution": "The crystal's structure or ground state is in some doubt; see the notes after the results.", "structure": {"cell": {"a": 10.226}, "sites": [["Tl", "8c", 0.25, 0.25, 0.25], ["Tc", "4a", 0, 0, 0], ["Br", "24e", 0.2451, 0, 0]], "relaxed_in": "r²SCAN+rVV10", "starting_structure": "a calculated one, made by putting other elements into a structure from the Materials Project or the Crystallography Open Database and relaxing it with the learned potential PET-OMat"}, "values": {"electron_mass_mₑ": 1.5, "electron_density_of_states_mass_mₑ": 1.5, "effective_density_of_conduction_states_at_300_K_per_cm3": 4.7e+19, "distance_to_the_next_conduction_band_of_its_spin_eV": 0.13, "hole_mass_mₑ": 2.2, "hole_density_of_states_mass_mₑ": 7.0, "effective_density_of_valence_states_at_300_K_per_cm3": 4.7e+20, "distance_to_the_next_valence_band_of_its_spin_eV": 0.0}, "ground_state": {"method": "r²SCAN+rVV10", "program": "dft", "energy_above_hull_meV_per_atom": 0, "magnetic_order": "antiferromagnetic"}, "notes_on_the_results": {"notes": ["Two bands of one spin meet at the valence top, to within 5 meV.", "The magnetic cell is twice as large as the crystal's primitive cell. That folds the bands, so the next band can be the same one, brought from another wavevector.", "The remaining notes are on the crystal's structure and ground state.", "In its magnetic order, a distortion strains the crystal by up to 0.2%, which is averaged out in the structure that is given."]}, "run_times": {"this_property": ["r²SCAN+rVV10 single point with band energies, 7 runs (18 atoms, 108 k-points, spin-polarised): from 8 s (bands at 1 k-point) to 49 s (bands at 320 k-points) on 16 vCPUs (AMD EPYC), summing to 3.2 min.", "BoltzTraP2, band interpolation and Boltzmann transport (18 atoms, 22 bands, 454 irreducible k-points): 9 s on 4 vCPUs (AMD EPYC).", "Together these used 52 vCPU-minutes."]}}